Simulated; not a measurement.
{"formula": "SnS2", "space_group": "Fd-3m", "property": "orbital make-up of the electronic states", "method": {"name": "r²SCAN, with Löwdin's projections of the states", "program": "our DFT code", "known_error": "In our tests on 61 crystals, our DFT code and VASP agreed within 0.05 eV on a centre and 1 point on a share nine times in ten, but another choice of orbitals often changes a share by 10 to 60% of itself, and typically moves a centre by 0.1 eV, or by 0.3 for an early metal's d and 0.7 for a metal's p."}, "notes": ["Our DFT code projects the states on free atoms' orbitals, made orthogonal by Löwdin's method, and our own script averages over energy, so counts and shares are approximate.", "A shell's centre is the mean energy of the middle 80% of its filled states, over all its element's atoms, and its marks are the means around their 10% and 90% points. Its count includes its share of the bonds, so a formally empty shell has one too.", "Energies are from the valence-band top, and states are counted down to −17 eV. A shell may have gaps between its marks, so its centre is a mean and needn't be a level. Weight in a distant band can pull a mark far out, and the centre too.", "The shares of the highest filled and the lowest empty state are means over any states that are degenerate with them. Those within 0.3 eV can differ, since a flatter band nearby can outweigh that state.", "The rest of the states lies in shells that aren't named, such as most elements' outer s, or in no orbital, as between the atoms.", "These states are calculated without spin–orbit coupling, which would split Sn 5p.", "The remaining notes are on the crystal's structure and ground state.", "The gap in r²SCAN is typically 20 to 30% too narrow, by our tests."], "values": {"filled_shells": {"Sn 5s": {"electrons_per_atom": 1.2, "centre_eV": -7.41, "lower_mark_eV": -13.3, "upper_mark_eV": -5.1}, "Sn 5p": {"electrons_per_atom": 2.0, "centre_eV": null, "lower_mark_eV": null, "upper_mark_eV": -1.8}, "S 3p": {"electrons_per_atom": 4.5, "centre_eV": -1.83, "lower_mark_eV": -5.1, "upper_mark_eV": -0.3}}, "shares_within_0.3_eV_of_the_valence_band_top_percent": {"S 3p": 97, "Sn 5p": 1, "the rest": 2}, "shares_within_0.3_eV_of_the_conduction_band_bottom_percent": {"S 3p": 53, "Sn 5s": 39, "Sn 5p": 1, "the rest": 8}, "shares_of_the_highest_filled_state_percent": {"S 3p": 98, "the rest": 2}, "shares_of_the_lowest_empty_state_percent": {"S 3p": 53, "Sn 5s": 40, "the rest": 8}}, "structure": {"origin_choice": 2, "cell": {"a": 10.44}, "sites": [["Sn", "16c", 0, 0, 0], ["S", "32e", 0.2469, 0.2469, 0.2469]], "relaxed_in": "r²SCAN", "starting_structure": "a calculated one from the Materials Project"}, "ground_state": {"method": "r²SCAN", "program": "our DFT code", "energy_above_hull_meV_per_atom": 0, "magnetic_order": "none"}, "notes_on_the_results": {"notes": ["Part of Sn 5p lies far down, among the s bands, which pull its lower mark down to −12.6 eV, and can pull its centre too, which comes out at −5.48 eV, so neither is given as a value."]}, "run_times": {"this_property": ["Our DFT code, r²SCAN single point with density of states (12 atoms, 4×4×4 k-mesh, 9×9×9 k-mesh for the density of states): 7 s on 16 vCPUs (AMD EPYC)."]}}